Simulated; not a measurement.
{"formula": "K7SrLu2B15O30", "space_group": "R32", "property": "orbital make-up of the electronic states", "method": {"name": "r²SCAN, with Löwdin's projections of the states", "program": "our DFT code", "known_error": "In our tests on 61 crystals, our DFT code and VASP agreed within 0.05 eV on a centre and 1 point on a share nine times in ten, but another choice of orbitals often changes a share by 10 to 60% of itself, and typically moves a centre by 0.1 eV, or by 0.3 for an early metal's d and 0.7 for a metal's p."}, "notes": ["Our DFT code projects the states on free atoms' orbitals, made orthogonal by Löwdin's method, and our own script averages over energy, so counts and shares are approximate.", "A shell's centre is the mean energy of the middle 80% of its filled states, over all its element's atoms, and its marks are the means around their 10% and 90% points. Its count includes its share of the bonds, so a formally empty shell has one too.", "What a shell has below the lowest energy that is counted, as in the 2s bands of N, O and F, is left out, so its count can be short.", "Energies are from the valence-band top, and states are counted down to −12 eV, or −17 for K 3p. A shell may have gaps between its marks, so its centre is a mean and needn't be a level. Weight in a distant band can pull a mark far out, and the centre too.", "The shares of the highest filled and the lowest empty state are means over any states that are degenerate with them. Those within 0.3 eV can differ, since a flatter band nearby can outweigh that state.", "The empty d shell of Sr is projected on for the shares, and not for the counts.", "The d shells of Sr and Lu are wide enough to take in part of the neighbours' states, so their weight in the filled states can be too high.", "r²SCAN puts Lu's filled 4f levels too high, so their centre is too shallow, and their share of the highest filled states can be too high.", "These states are calculated without spin–orbit coupling, which would split Lu 4f.", "The remaining notes are on the crystal's structure and ground state.", "The gap in r²SCAN is typically 20 to 30% too narrow, by our tests."], "caution": "Some of these results are doubtful; see the notes after them.", "values": {"filled_shells": {"K 3p": {"electrons_per_atom": 6.0, "centre_eV": -11.39, "lower_mark_eV": -11.5, "upper_mark_eV": -11.2}, "Lu 5d": {"electrons_per_atom": 1.2, "centre_eV": -2.73, "lower_mark_eV": -5.1, "upper_mark_eV": -0.9}, "Lu 4f": {"electrons_per_atom": 14.0, "centre_eV": -1.14, "lower_mark_eV": -1.5, "upper_mark_eV": -0.6}, "B 2p": {"electrons_per_atom": 1.1, "centre_eV": -4.66, "lower_mark_eV": -7.1, "upper_mark_eV": -2.1}, "O 2p": {"electrons_per_atom": 5.0, "centre_eV": -2.64, "lower_mark_eV": -6.7, "upper_mark_eV": -0.5}}, "shares_within_0.3_eV_of_the_valence_band_top_percent": {"O 2p": 80, "Lu 4f": 15, "B 2p": 1, "the rest": 3}, "shares_within_0.3_eV_of_the_conduction_band_bottom_percent": {"Sr 4d": 4, "O 2p": 2, "B 2p": 2, "the rest": 92}, "shares_of_the_highest_filled_state_percent": {"O 2p": 82, "Lu 4f": 15, "B 2p": 1, "Sr 4d": 1, "the rest": 2}, "shares_of_the_lowest_empty_state_percent": {"Sr 4d": 3, "B 2p": 1, "O 2p": 1, "the rest": 94}}, "structure": {"cell": {"a": 13.036, "c": 15.299}, "sites": [["K", "3a", 0, 0, 0], ["K", "9d", 0.5119, 0, 0], ["K", "9e", 0.537, 0, 0.5], ["Sr", "3b", 0, 0, 0.5], ["Lu", "6c", 0, 0, 0.2747], ["B", "9d", 0.2516, 0, 0], ["B", "18f", 0.0799, 0.5324, 0.2816], ["B", "18f", 0.0978, 0.2266, 0.1343], ["O", "18f", 0.0031, 0.1871, 0.0781], ["O", "18f", 0.0064, 0.5298, 0.2134], ["O", "18f", 0.0361, 0.4388, 0.3392], ["O", "18f", 0.042, 0.8983, 0.6229], ["O", "18f", 0.0608, 0.8987, 0.2007]], "relaxed_in": "r²SCAN", "starting_structure": "a measured one from the Crystallography Open Database"}, "ground_state": {"method": "r²SCAN", "program": "our DFT code", "energy_above_hull_meV_per_atom": 0, "magnetic_order": "none"}, "notes_on_the_results": {"notes": ["The highest energy at which K 3p holds most of the states is −11.21 eV, and the next band begins 2.80 eV above that.", "The rest of the states lies in shells that aren't named, such as most elements' outer s, or in no orbital, as between the atoms. At the conduction-band bottom it is so large that the named shells are a poor description. Most metals' empty p shells aren't projected on, so their neighbours' counts and shares take in part of that weight."]}, "run_times": {"this_property": ["Our DFT code, r²SCAN single point with density of states, 2 runs (55 atoms, 3×3×3 k-mesh, 6×6×6 k-mesh for the density of states): 2.1 to 2.3 min each on 16 vCPUs (AMD EPYC).", "Of these, the runs added for the analysis of the shells (methods run: r²SCAN) used 37 vCPU-minutes.", "Of these, the runs added for the analysis of the band edges (methods run: r²SCAN) used 34 vCPU-minutes.", "A calculation may also rest on runs that weren't added for it."]}}